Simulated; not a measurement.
{"compound": "Cr(C6H5Cl)(CO)3", "formula": "C9H5ClCrO3", "g_per_mol": 248.6, "ligands_with_charges_guessed_from_their_bond_lengths": {"C6H5Cl": "Clc1ccccc1, bound by 6 C", "CO": "[C-]#[O+], bound by 1 C"}, "crystal": "The start is a measured structure (at 150 K, Brisdon et al., 2003, doi:10.1107/S0108270103013787; COD 2013426). As it's used here, it's in P2_12_12_1 and is made of molecules, with 4 C9H5ClCrO3 in a primitive cell.", "method": "Plane-wave PAW DFT in VASP 6.6.1, at 520 eV, without spin–orbit coupling. rev-vdW-DF2 relaxed the crystal, with its cell and in its starting symmetry unless a mode at Γ proved clearly unstable, and the free molecule. r²SCAN-D4, r²SCAN+rVV10 and, in all but the dearest crystals, PBE0-D4 are single points on those structures. The compound is taken to stay this crystal and to evaporate whole: melting, other crystal forms, the loss of a ligand and decomposition weren't calculated, so a value doesn't show that it can be sublimed. Each molecule is in a cube that keeps it over 9 Å from its images, with a dipole correction. The crystal's k-mesh is 2×2×2 for its energies, in a primitive cell of 7.1×10.7×12.0 Å. PBE0's exact exchange is cut off at 7 Å in both phases. No larger or smaller molecule was tried in the vapour. Every method shares rev-vdW-DF2's harmonic vibrations. The crystal has no thermal expansion or disorder, which overstates the entropy of sublimation and the pressure. The gas is ideal, with one conformer and any mirror image. Above its melting point the real pressure is the liquid's, which is lower. The vibrations come from finite differences, of 0.007 Å in the gas and 0.007 Å in the crystal, in a cell of 152 atoms at one k-point, with Phonopy and no dipole–dipole correction. Imaginary modes count as real, and none as under 8 cm⁻¹. By our own approximation, each group that can turn has a weak further spring, so that its entropy tends to a free rotor's and doesn't grow without limit.", "known_errors": ["In a check against measurements, rev-vdW-DF2 met our marks for enthalpies and temperatures, but missed our mark for changes between like compounds. They're mostly halides, carbonyls, cyclopentadienyls and β-diketonates, with no amide or alkoxide. Some vibrations, single points and gases' shapes were redone after its first scores.", "On 69 measured crystals the enthalpy's mean error was 13% in rev-vdW-DF2, 13% in r²SCAN-D4, 19% in r²SCAN+rVV10 and 11% in PBE0-D4, with biases of +8%, +3%, +17% and +3%. Part of that is the measurements', as two of one compound differ by 13% on average, in the 39 that have several. In rev-vdW-DF2 the change between 92 like pairs was off by 14 kJ/mol (81% of its mean size), with the right sign in 40 of the 53 changes of 10 kJ/mol or more.", "On 29, the kelvins at which a measured pressure is reached were off by 8%, 12%, 8% and 12%, in that order of methods, and the pressures by a mean 1.0, 1.6, 1.0 and 1.7 powers of ten. For the 16 metal-organics, hypothetical packings included, log10 of the calculated pressure over the measured one averaged +1.2, +1.9, +0.1 and +2.4, and 9 M(acac)3's entropies of sublimation were 12 to 20% too high, which r²SCAN+rVV10's high enthalpies offset.", "Hypothetical packings were off by 24% in 25 enthalpies and 15% in 6 temperatures, in rev-vdW-DF2. The worst temperature, ZrBr4's, was off by -44%.", "A second DFT program, our DFT code, repeated 44 early crystals' static energies on the same structures. It differed by a mean 1.5% in r²SCAN+rVV10, but was always lower in rev-vdW-DF2: by 4 to 7% for compounds with carbon, and by up to 18% for halides.", "In small crystals, 680 eV (six tested) or finer grids (five) moved the static energies by 0.6% at most. Another 3 Å on the least vacuum and the mesh's least repeat (eleven) moved them by up to 0.3%, or 2% in SbI3. A larger cell for the vibrations moved six crystals' entropies by up to 1.6%, and their lowest optical modes by up to 7%, but in 39 whose first cell had forces of over 0.04 eV/Å it moved the entropy by up to 6%, and in 17 of those a low mode by 10 to 58%. ", "For a random 30 early molecules of over 35 atoms, a longer search of the gas's shapes, from another seed, gained at most 0.6 kJ/mol (0.3% of the static energy). "], "spin": {"net_unpaired_electrons": "0", "about": "No other spin of the crystal's own molecule was calculated."}, "sublimation": [{"change": "Cr(C6H5Cl)(CO)3, crystal → Cr(C6H5Cl)(CO)3, gas", "static_energy_kJ_per_mol": {"rev-vdW-DF2": 106.4, "r²SCAN-D4": 104.7, "r²SCAN+rVV10": 115.2, "PBE0-D4": 103.1, "range": "12.1 kJ/mol, 11% of their mean size"}, "enthalpy_at_298_K_kJ_per_mol": {"rev-vdW-DF2": 100.4, "r²SCAN-D4": 98.7, "r²SCAN+rVV10": 109.1, "PBE0-D4": 97.1, "range": "12.0 kJ/mol, 12% of their mean size"}, "entropy_at_298_K_and_1_bar_J_per_mol_K": 210, "zero_point_change_kJ_per_mol": -3.8}], "vapour_pressure_over_the_crystal": {"°C": [25, 50, 100, 150], "log10_Pa": {"r²SCAN-D4": [-1.3, 0.0, 2.1, 3.8], "r²SCAN+rVV10": [-3.1, -1.7, 0.7, 2.5], "PBE0-D4": [-1.0, 0.3, 2.4, 4.0]}, "K_at_which_it_is_133_Pa_(1_Torr)": {"rev-vdW-DF2": 379, "r²SCAN-D4": 373, "r²SCAN+rVV10": 412, "PBE0-D4": 366, "range": "46 K, 12% of their mean size"}}, "parts_of_the_first_static_energy_kJ_per_mol": {"parting_the_rigid_molecules_in_rev-vdW-DF2": 108.4, "their_relaxing_in_the_gas_in_rev-vdW-DF2": -2.0, "the_D4_term_of_r²SCAN-D4": 52.2, "the_D4_term_of_PBE0-D4": 90.5}, "in_rev-vdW-DF2": {"mean_bonds_Å": {"measured": {"Cr–C": 2.083}, "relaxed_crystal": {"Cr–C": 2.089}, "gas": {"Cr–C": 2.084}}, "crystal": {"density_g_per_cm3": 1.809, "short_contacts_between_molecules_Å": {"O···H": 2.33, "C···C": 3.35, "O···C": 3.15, "Cr···C": 4.01}, "lowest_optical_modes_at_Γ_cm-1": "33 35 37 39 40 42 47 47 50 51 57 58", "space_group": "P2_12_12_1", "hall_symbol": "P 2ac 2ab", "cell_Å_and_degrees": [7.109, 10.679, 12.023, 90.0, 90.0, 90.0], "fractional_sites": "Cr 0.6510 0.4733 0.0662; Cl 0.2323 0.6508 0.1268; O 0.9354 0.3805 0.2303; O 0.9634 0.5086 0.9019; O 0.7316 0.7280 0.1584; C 0.8232 0.4162 0.1658; C 0.8408 0.4960 0.9664; C 0.6990 0.6290 0.1206; C 0.5228 0.2988 0.9988; C 0.4771 0.3108 0.1127; C 0.4841 0.3994 0.9255; C 0.3848 0.4194 0.1531; C 0.3941 0.5096 0.9640; C 0.3453 0.5177 0.0780; H 0.5957 0.2158 0.9686; H 0.5129 0.2361 0.1710; H 0.5259 0.3931 0.8383; H 0.3513 0.4286 0.2409; H 0.3672 0.5881 0.9083"}, "gas": {"Cr(C6H5Cl)(CO)3": {"search": "The learned potential OrbMol-v2 relaxed 24 shaken starts, with any groups turned, and no other isomer tried. DFT relaxed the shape that it has in the crystal's start, and the potential's lowest. They ended within 0.3 kJ/mol. One ring was then turned halfway to its next atom and it was relaxed again, which gained under 0.3 kJ/mol, if anything.", "ligand_atoms_at_bonding_distance": "Cr has 9 C", "dipole_D": 5.39, "symmetry_within_0.3_Å": {"symmetry_number": 1}, "lowest_modes_cm-1": "13i 81 81 88 96 116 168 269 314 331 349 398", "structure_Å": "Cr -0.282 -0.117 0.411; Cl 1.810 0.777 -2.374; O -1.795 1.623 2.335; O 0.226 -2.009 2.687; O 2.219 1.351 1.199; C -1.200 0.947 1.589; C 0.032 -1.268 1.803; C 1.248 0.780 0.892; C -1.941 -1.142 -0.640; C -1.932 0.231 -0.984; C -0.750 -1.893 -0.778; C -0.775 0.839 -1.533; C 0.422 -1.312 -1.324; C 0.393 0.055 -1.691; H -2.828 -1.592 -0.199; H -2.821 0.839 -0.815; H -0.723 -2.933 -0.449; H -0.761 1.896 -1.793; H 1.342 -1.884 -1.427"}}}, "doubts": ["Some of these results are doubtful; see the notes after them."], "notes_on_the_results": {"doubts": ["Free Cr(C6H5Cl)(CO)3 has 1 mode under 15 cm⁻¹ in size. Unless it's only a group's turning, such a mode swings too far in the harmonic model, and each may overstate the pressure two to four times."]}, "run_times": ["r²SCAN single point on a molecule, to choose its spin, in VASP (19 atoms): 58 s on 16 vCPUs (AMD EPYC).", "rev-vdW-DF2 relaxation of a crystal and its cell in VASP (76 atoms): 1,305 s on 16 vCPUs (AMD EPYC).", "rev-vdW-DF2 force constants of a crystal by finite differences in VASP, 2 runs (152 atoms): 8,662 to 9,083 s each on 16 vCPUs (AMD EPYC, Intel Xeon).", "phonons and free energies from the force constants, in Phonopy (76 atoms): 4 s on 4 vCPUs (AMD EPYC).", "single points on a crystal, up to r²SCAN+rVV10, in VASP (76 atoms): 371 s on 16 vCPUs (AMD EPYC).", "single points on a crystal, up to PBE0, in VASP (76 atoms): 1,891 s on 16 vCPUs (Intel Xeon).", "rev-vdW-DF2 single point on a molecule in its crystal's shape, in VASP (19 atoms): 95 s on 16 vCPUs (Intel Xeon).", "a search of a molecule's shapes, with the learned potential OrbMol-v2 (19 atoms): 59 s on 8 vCPUs (AMD EPYC).", "rev-vdW-DF2 relaxation of a molecule in VASP, 3 runs (19 atoms): 942 to 1,812 s each on 16 vCPUs (AMD EPYC, Intel Xeon).", "rev-vdW-DF2 force constants of a molecule by finite differences in VASP, 2 runs (19 atoms): 929 to 1,107 s each on 16 vCPUs (AMD EPYC).", "single points on a molecule, up to r²SCAN+rVV10, in VASP (19 atoms): 391 s on 16 vCPUs (AMD EPYC).", "single points on a molecule, up to PBE0, in VASP (19 atoms): 170 s on 16 vCPUs (Intel Xeon)."]}